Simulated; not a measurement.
{"formula": "NiSbO2Cl", "space_group": "P2_1/m", "property": "Bader charges", "method": {"name": "r²SCAN+U+rVV10 (U = 2.4 eV on Ni), with Bader's analysis of the density", "program": "our DFT code", "known_error": "In our tests on over 100 crystals, our DFT code's and VASP's mean charges of an element differed by 0.01 e in the median, and by about 0.3 e at most, in perchlorates, where our DFT code's match a calculation with all the electrons."}, "notes": ["A Bader charge is not an oxidation state: in a salt it's usually smaller, and in an alloy it also counts how the atoms share the space.", "Our own script averages the atoms' charges, and gives any maximum of the density on a bond between two like atoms of a non-metal or metalloid to those atoms.", "The values leave out spin–orbit coupling.", "The remaining notes are on the crystal's structure and ground state.", "In our tests on oxides of divalent Mn or Ni, the gap in r²SCAN with a U was mostly too narrow, by up to 1.8 eV.", "r²SCAN+U+rVV10 can choose the wrong magnetic order, or give one to a crystal that really has none."], "values": {"mean_charges_e": {"Ni": 1.3, "Sb": 1.94, "O": -1.28, "Cl": -0.67}, "mean_basin_volumes_Å3": {"Ni": 9.9, "Sb": 18.0, "O": 12.5, "Cl": 25.1}}, "structure": {"cell": {"a": 5.42, "b": 4.043, "c": 7.142, "beta": 86.09}, "sites": [["Ni", "2e", 0.073, 0.25, 0.1289], ["Sb", "2e", 0.2193, 0.25, 0.6036], ["O", "2e", 0.0144, 0.25, 0.8505], ["O", "2e", 0.9421, 0.25, 0.4062], ["Cl", "2e", 0.4871, 0.25, 0.1779]], "relaxed_in": "r²SCAN+U+rVV10 (U = 2.4 eV on Ni)", "starting_structure": "a calculated one from the Alexandria database"}, "ground_state": {"method": "r²SCAN+U+rVV10", "program": "our DFT code", "energy_above_hull_meV_per_atom": 77, "magnetic_order": "antiferromagnetic"}, "run_times": {"this_property": ["Our DFT code, r²SCAN+U+rVV10 single point with Bader charges (20 atoms, 144 k-points, spin-polarised): 88 s on 16 vCPUs (Intel Xeon)."]}}